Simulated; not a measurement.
{"formula": "AgZn2Ga", "space_group": "R3m", "property": "optical response and colour of a metal", "method": {"name": "r²SCAN", "program": "dft", "known_error": "In our tests on 21 metals, its reflectance near 633 nm missed the measured one by 4 percentage points in the median, but by 19 to 28 in copper, TiN and AuAl₂, and in an earlier test by 38 in VN."}, "notes": ["The spectrum is that of independent particles, without local fields or spin–orbit coupling. The free electrons' damping isn't calculated, but taken as 0.1 eV. The transitions between bands are smeared by 0.1 eV, and their lifetimes, which would smooth peaks and dips, are left out.", "A reflectance is a flat surface's at normal incidence, and the colour is that of its mirror reflection in daylight. They and ε are means over polarisations. The film is free-standing and has that mean ε, and the sunlight is AM1.5G. The sphere is far smaller than the wavelength, and a value for a range is a mean over photon energy. The dip is the lowest clear local minimum from 390 to 750 nm, and its place is only rough.", "r²SCAN puts the filled d bands of Ag too high, so any transitions from them begin too low, in a true metal by some tenths of an eV.", "The lowest plasmon is taken as the first energy at which ε₁ rises through zero with an ε₂ under 2, or under 5 if that zero is sharp. The strongest peak of energy loss can lie far higher. Over 8 eV ε₁ often grazes zero, so the plasmon can be many eV wide, and another zero could have counted. Its energy hasn't been tested against measurement."], "structure": {"cell": {"a": 2.919, "c": 25.741}, "sites": [["Ag", "3a", 0, 0, 0], ["Zn", "3a", 0, 0, 0.25], ["Zn", "3a", 0, 0, 0.4174], ["Ga", "3a", 0, 0, 0.8337]], "relaxed_in": "r²SCAN", "starting_structure": "a calculated one from the Alexandria database"}, "values": {"unscreened_plasma_energy_of_free_electrons_eV": 8.65, "least_unscreened_plasma_energy_over_polarisations_eV": 8.1, "polarisation_of_plasmon_and_onset": "none, as they are those of the mean ε", "lowest_plasmon_eV": 11.39, "interband_onset_eV": null, "reflectance_percent": {"450 nm": 81, "550 nm": 79, "633 nm": 77, "650 nm": 77}, "permittivity_at_633_nm": {"ε1": -24, "ε2": 27}, "dip_in_reflectance": {"wavelength_nm": 660, "reflectance_percent": 77}, "interband_ε2": {"0.5 eV": 138, "0.75 eV": 92, "1 eV": 51, "1.25 eV": 28, "1.5 eV": 19, "2 eV": 26, "3 eV": 10, "5 eV": 2.2}, "plasmonic_quality_−ε1/ε2_at_633_nm": 0.89, "colour_CIELAB": {"L*": 91, "a*": 0, "b*": -2, "C*": 2}, "sunlight_absorbed_by_an_opaque_piece_percent": 17, "daylight_through_a_10_nm_film_percent": 13, "width_of_hyperbolic_range_eV": 0.0, "absorption_of_a_small_sphere_in_water_um2_per_um3": {"400 to 700 nm": 6.2, "700 to 1350 nm": 2.0}, "mean_interband_ε2_from_800_to_2500_nm": 59}, "ground_state": {"method": "r²SCAN", "program": "dft", "energy_above_hull_meV_per_atom": 67, "magnetic_order": "none"}, "notes_on_the_results": {"notes": ["The free electrons' plasma energy is 8.65 eV (8.9 across c and 8.1 along c). With the transitions between bands, the lowest plasmon lies at 11.39 eV, where the mean ε₁ rises through zero and ε₂, with the free electrons' part, is 0.96.", "Up to 8 eV, the mean ε₂ of the transitions between bands has a local peak of 26 at 1.9 eV. It is already over 1 at 0.3 eV, the lowest energy that is looked at, so no onset is given. A clear window, in which it stays under 1 just above the plasmon, is looked for only where the plasmon lies under 5 eV.", "At 633 nm, by axis, ε is −32 + 23i across c and −8.0 + 35i along c. Depending on the polarisation, it reflects 83% across c and 66% along c, a contrast of 16 points by the unrounded values.", "The absorption of a small sphere of it in water has no strong, clear peak between 0.5 and 5 eV, but rises to 135 μm² per μm³ by 5 eV. The sphere's plasmon needs ε₁ near −3.5 and a small ε₂."]}, "run_times": {"this_property": ["r²SCAN single point with independent-particle optics (4 atoms, 1,024 k-points, 49 bands, k·p interpolation between the k-points): 44 s on 4 vCPUs (AMD EPYC)."]}}